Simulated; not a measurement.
{"formula": "HfTiCoNi", "space_group": "F-43m", "property": "magnetic ground state among collinear orders", "method": {"name": "r²SCAN", "program": "dft", "known_error": "On metals of V to Ni other than oxides and halides in our tests, it told rightly whether a magnet has a net moment or is an antiferromagnet in 82 of 96, made strong magnets' net moments 14% too large on average, and gave moments to 13 of 22 that have no magnetic order. Its competing phases and elements may have used any of our builds. Put on one zero, their energies agreed within 0.13 meV per atom in nine of ten, but about one magnetic run in fifty ended in another state."}, "notes": ["The moments are spins alone, and a site's is that within a sphere whose radius is about 0.4 of its atom's shortest bond.", "The values with spin–orbit coupling rest on a further run, with no atom moved and the spins started along c. All the others leave it out.", "The polarisation is averaged over about 0.1 eV, and is negative since it favours the spin of the negative moments.", "Moments that are too large can reverse the polarisation's sign, as they do in iron.", "r²SCAN puts the magnetic metals Cr, Fe and Co too low in energy beside many of their compounds, so one that has been made can seem unstable, most of all where that element is among its competing phases.", "In our tests r²SCAN made most magnetic metals' net moments too large, a few by over half. A weak moment can be several times too large, and even a large one may not be real."], "caution": "Some of these results are doubtful; see the notes after them.", "values": {"magnetic_order": "ferrimagnetic", "kind_of_order_is_decided_in_this_method": true, "net_moment_μB_per_formula_unit": 0.02, "magnetisation_T": 0.005, "site_moments_μB": {"Hf": 0.16, "Ti": 0.48, "Co": -1.43, "Ni": 0.42}, "spin_polarisation_at_fermi_level_percent": -3, "with_spin_orbit": {"sizes_of_spin_moments_μB": {"Hf": 0.15, "Ti": 0.48, "Co": 1.42, "Ni": 0.41}}, "without_it_on_the_same_k_points": {"sizes_of_spin_moments_μB": {"Hf": 0.16, "Ti": 0.49, "Co": 1.43, "Ni": 0.42}}, "list_of_orders": [{"order": "parallel spins on Co with Ni opposed", "energy_meV_per_magnetic_atom": 0}, {"order": "spins opposed in 1/4 of the Co–Co pairs at 4.36 Å and half at 6.17 Å", "energy_meV_per_magnetic_atom": 27}, {"order": "spins opposed in half of the Co–Co pairs at 4.36 Å and all at 6.17 Å", "energy_meV_per_magnetic_atom": 34}, {"order": "spins opposed in 2/3 of the Co–Co pairs at 4.36 Å and none at 6.17 Å", "energy_meV_per_magnetic_atom": 79}]}, "structure": {"cell": {"a": 6.17}, "sites": [["Hf", "4a", 0, 0, 0], ["Ti", "4b", 0.5, 0.5, 0.5], ["Co", "4c", 0.25, 0.25, 0.25], ["Ni", "4d", 0.75, 0.75, 0.75]], "relaxed_in": "r²SCAN", "starting_structure": "a calculated one from the Alexandria database"}, "ground_state": {"method": "r²SCAN", "program": "dft", "energy_above_hull_meV_per_atom": 112}, "notes_on_the_results": {"notes": ["By their coarse meshes of k-points, the list's energies can be several meV off.", "This is the lowest state found from seven collinear starts. The list's distances and energies, per Co, are from rougher runs with fewer k-points, on the structure relaxed from parallel spins. With the two compared states relaxed and with the full k-points, the best other state of short period whose large spins aren't parallel (spins opposed in half of the pairs at 4.36 Å and all at 6.17 Å) lies 31 meV per Co higher. An order that turns over less often, as with two layers up and two down, or unevenly, as with one spin in four, lies closer to parallel spins, at +27 meV per Co in the rougher runs, but isn't counted as the best other state. The list leaves out further states, from +83 up."]}}